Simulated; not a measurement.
{"formula": "TmAs", "space_group": "Fm-3m", "property": "the f ion's valence, multiplet and levels, and the gap that they leave", "method": {"name": "the Hubbard-I limit, starting from the crystal as relaxed in r²SCAN", "program": "Elk 10.2.4; Quantum ESPRESSO 7.5 for the free ion's tabulated level and orbital", "run_in": "PBEsol", "as_run": ["Hubbard-I limit, from all-electron PBEsol without spin in Elk, with Tm's 4f electrons held in its core. The model omits their mixing with the bands, and their crystal field. The count is changed on every Tm at once, so a dilute one's levels may differ."], "by_quantity": ["band gap: PBEsol with Hubbard-I f levels", "effective moment of the f ion: the free ion's multiplets, at 300 K", "position of the lowest empty 4f level, valence of the f ion: Hubbard-I limit"], "in_general": "All-electron PBEsol holds the f electrons in the core. Half an electron more or fewer gives the energy to gain or lose one. The free ion's multiplets are added, scaled to the lanthanides' measured spectra and ionisation energies (NIST). Mixing, crystal field and relaxation are left out. The loss energy is within 0.4 eV of EuO's and Ce₂O₃'s measured gaps, the gain energy 1 eV under Eu₂O₃'s (arXiv:1203.6771, cond-mat/0503667). Elk gives the crystal's levels, Quantum ESPRESSO the free ion's level and orbital, and TRIQS its multiplets. Our own scripts integrate the orbital's repulsion, add these up and choose the valence.", "caveats": ["The f level, and any gap that it sets, moves by about 0.3 eV with the size of the sphere in which the f electrons are held.", "Our PAW files hold the 4f electrons of Tm in the core, as those of a trivalent ion, so its 4f moments and levels are left out unless a method treats that shell by name."]}, "notes": ["Hubbard-I limit, from all-electron PBEsol without spin in Elk, with Tm's 4f electrons held in its core. The model omits their mixing with the bands, and their crystal field. The count is changed on every Tm at once, so a dilute one's levels may differ."], "structure": {"cell": {"a": 5.716}, "sites": [["Tm", "4a", 0, 0, 0], ["As", "4b", 0.5, 0.5, 0.5]], "relaxed_in": "r²SCAN", "starting_structure": "a measured one from the Crystallography Open Database"}, "values": {"f_ion's_valence_in_the_Hubbard-I_limit": 3, "energy_to_lift_an_f_electron_into_the_empty_bands_in_the_Hubbard-I_limit_in_eV": 5.5, "energy_to_bring_an_electron_from_the_filled_bands_into_the_f_shell_in_the_Hubbard-I_limit_in_eV": 2.8, "gap_in_the_Hubbard-I_limit_where_it_is_zero_or_a_4f_level_sets_it_in_eV": 0, "PBEsol_gap_of_the_bands_other_than_f_at_the_valence_in_the_Hubbard-I_limit_in_eV": 0, "free_f_ion's_effective_moment_at_300_K_in_μB": 7.6}, "notes_on_the_results": {"notes": ["Tm is trivalent here, with twelve 4f electrons. For each Tm, it would cost 5.5 eV to lift one into the empty bands and 2.8 eV to bring one in from the filled bands.", "With trivalent Tm, the other bands are metallic in PBEsol, and the 4f levels lie those distances below and above the Fermi level.", "Before rounding, the two costs add up to 8.2 eV. Of that, −0.9 eV comes from Hund's rules and spin–orbit coupling. The other 9.2 eV is mostly the screened repulsion U between evenly spread 4f electrons, and partly the Fermi level's shift as the other bands fill or empty.", "The free ion's ground multiplet is ³H6, with g = 1.17 and a saturated moment of 7.0 μB, and the next lies 639 meV higher. Its effective moment at 300 K is 7.6 μB.", "Leaving the ion in an excited multiplet gives further strong peaks, which cost up to 5.5 eV more in photoemission."]}, "run_times": {"this_calculation": ["Elk, PBEsol all-electron ground state with f electrons in the core, 3 runs (2 atoms): 17 to 20 s each on 4 vCPUs (AMD EPYC), summing to 55 s."]}}